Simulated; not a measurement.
{"formula": "MgPtAl", "space_group": "Pnma", "property": "surface energy and work function", "of": {"face": "(0 0 1)", "termination": "Mg, with Pt at 0.24 Å beneath it as cut"}, "method": {"name": "r²SCAN on a slab", "program": "dft", "known_error": "In our r²SCAN tests, work functions were 0.2 eV too low on average and up to 0.7 (37 faces of 16 crystals), and five elements' mean surface energies within 21% of measurement; compounds' are untested."}, "notes": ["The surface stress is rough: in our test on one face of a metal, it went from 0.8 to 1.9 N/m with the mesh and the thickness.", "The cut breaks 23.2 Mg–Al (3.10 to 3.18 Å), 15.5 Mg–Pt (2.83 Å) and 7.7 Pt–Al (2.55 Å) bonds per nm², for the two new faces together.", "The slab is bare and stoichiometric. A learned potential (PET-OMat) chose its cut and starting positions, from which r²SCAN relaxed it. A reconstruction may have been missed, and no other thickness was tried.", "The values leave out spin–orbit coupling."], "values": {"surface_energy_J_per_m2": 1.41, "work_function_eV": 3.94, "tensile_surface_stress_averaged_over_directions_N_per_m": 0.0, "outer_atoms_move_out_from_slab_middle_A": {"Mg": -0.13}}, "structure": {"cell": {"a": 6.458, "b": 4.006, "c": 7.789}, "sites": [["Mg", "4c", 0.0334, 0.25, 0.1663], ["Pt", "4c", 0.271, 0.25, 0.8646], ["Al", "4c", 0.1464, 0.25, 0.5536]], "relaxed_in": "r²SCAN", "starting_structure": "a calculated one from the Open Quantum Materials Database", "slab": {"atoms": 24, "thickness_A": 15.6, "surface_cell": {"a": 4.01, "b": 6.46, "gamma": 90.0}}}, "ground_state": {"method": "r²SCAN", "program": "dft", "energy_above_hull_meV_per_atom": 0, "magnetic_order": "none"}, "run_times": {"this_property": ["The learned potential PET-OMat, first guess at the structure, which DFT may not use (12 atoms): 7 s on 4 vCPUs (AMD EPYC).", "The learned potential PET-OMat, screening and relaxations of candidate slabs, 3 runs (at most 112 atoms): from 37 s (1 face) to 3.2 min (13 faces) on 16 vCPUs, summing to 4.5 min.", "r²SCAN relaxation in a fixed cell, 3 runs (cell with vacuum, 4 steps): from 12 s (24 atoms, 45 k-points) to 51 s (36 atoms, 36 k-points) on 16 vCPUs, summing to 83 s.", "r²SCAN single point, 6 runs: from 11 s (12 atoms, 1,078 k-points) to 29 s (36 atoms, 84 k-points, cell with vacuum) on 16 vCPUs (AMD EPYC), summing to 1.9 min.", "Together these used 2.1 vCPU-hours.", "These runs were for 3 cuts of its faces together."]}}